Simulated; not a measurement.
{"formula": "Zr2ZnP", "space_group": "Amm2", "property": "orbital make-up of the electronic states", "method": {"name": "r²SCAN, with Löwdin's projections of the states", "program": "our DFT code", "known_error": "In our tests on 61 crystals, our DFT code and VASP agreed within 0.05 eV on a centre and 1 point on a share nine times in ten, but another choice of orbitals often changes a share by 10 to 60% of itself, and typically moves a centre by 0.1 eV, or by 0.3 for an early metal's d and 0.7 for a metal's p."}, "notes": ["Our DFT code projects the states on free atoms' orbitals, made orthogonal by Löwdin's method, and our own script averages over energy, so counts and shares are approximate.", "A shell's centre is the mean energy of the middle 80% of its filled states, over all its element's atoms, and its marks are the means around their 10% and 90% points. Its count includes its share of the bonds, so a formally empty shell has one too.", "In our tests against measurement (in arXiv:1505.05245 and arXiv:2007.11150), r²SCAN put the d states of Zn and Cd 1.6 to 3.2 eV too high.", "Energies are from the Fermi level, and states are counted down to −17 eV. A shell may have gaps between its marks, so its centre is a mean and needn't be a level. Weight in a distant band can pull a mark far out, and the centre too.", "Densities of states are of both spins, and are converged to about 5%, except beside narrow peaks and in dips. Those at the Fermi level are averaged over about 0.1 eV, so beside a steep edge they take in its tail.", "The rest of the states lies in shells that aren't named, such as most elements' outer s, or in no orbital, as between the atoms. Most metals' empty p shells aren't projected on, so their neighbours' counts and shares take in part of that weight."], "values": {"filled_shells": {"Zr 4d": {"electrons_per_atom": 3.3, "centre_eV": -2.04, "lower_mark_eV": -6.3, "upper_mark_eV": -0.4}, "Zn 3d": {"electrons_per_atom": 9.9, "centre_eV": -7.7, "lower_mark_eV": -7.9, "upper_mark_eV": -7.4}, "P 3p": {"electrons_per_atom": 3.9, "centre_eV": -4.32, "lower_mark_eV": -6.8, "upper_mark_eV": -2.5}}, "states_at_the_fermi_level_per_eV_per_atom": 0.55, "mean_states_per_eV_per_atom_in_ranges_from_the_fermi_level": {"−1.5 to 0 eV": 0.7, "−0.3 to 0 eV": 0.53, "0 to 0.3 eV": 0.44, "0 to 1.5 eV": 0.44}, "shares_at_the_fermi_level_percent": {"Zr 4d": 86, "P 3p": 2, "Zn 3d": 1, "the rest": 10}, "states_at_the_fermi_level_per_eV_per_atom_of_its_element": {"Zr 4d": 0.95, "Zn 3d": 0.033, "P 3p": 0.051}}, "structure": {"cell": {"a": 3.743, "b": 3.751, "c": 10.035}, "sites": [["Zr", "2a", 0, 0, 0], ["Zr", "2b", 0.5, 0, 0.2954], ["Zn", "2a", 0, 0, 0.7258], ["P", "2b", 0.5, 0, 0.57]], "relaxed_in": "r²SCAN", "starting_structure": "a calculated one from the Alexandria database"}, "ground_state": {"method": "r²SCAN", "program": "our DFT code", "energy_above_hull_meV_per_atom": 68, "magnetic_order": "none"}, "notes_on_the_results": {"notes": ["Within 1.5 eV of the Fermi level the density of states, per eV and atom and averaged over about 0.1 eV, is highest (1.00) at −1.10 eV. It stays above half of that from −1.68 to +0.08 eV, which reaches beyond those 1.5 eV. Within 1.5 eV of the Fermi level it is lowest (0.32) at +0.55 eV."]}, "run_times": {"this_property": ["Our DFT code, r²SCAN single point with density of states (4 atoms, 10×10×10 k-mesh, 6,498-point k-mesh for the density of states): 29 s on 16 vCPUs (Intel Xeon)."]}}